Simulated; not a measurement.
{"formula": "Ca3Ga2O6", "space_group": "I4/mmm", "property": "effective masses", "method": {"name": "r²SCAN without spin–orbit coupling or phonons, as the bare bands' conductivity masses, averaged over each edge's carriers at 300 K", "program": "The DFT code and BoltzTraP2 26.3.1", "known_error": "In our tests against HSE06 with spin–orbit coupling, r²SCAN's mean masses were 8% off for the electrons of 12 semiconductors and 13% off for the holes of nine, which were mostly too light."}, "notes": ["A carrier's mass is the harmonic mean over directions.", "The distance to the next band is the least at one k-point, among the states within 0.1 eV of the edge.", "Values are capped at 50 mₑ. A heavier mass is only rough, and the interpolation's noise can make it far too light.", "Coordinates of k are in the reciprocal axes of the conventional cell.", "The remaining notes are on the crystal's structure and ground state.", "The gap in r²SCAN is typically 20 to 30% too narrow, by our tests."], "caution": "Some of these results are doubtful; see the notes after them.", "values": {"electron_mass_mₑ": 0.43, "electron_masses_by_direction_mₑ": {"in the ab plane": 0.33, "along c": 1.1}, "electron_density_of_states_mass_mₑ": 0.47, "effective_density_of_conduction_states_at_300_K_per_cm3": 8e+18, "conduction_bottom_at": "Γ", "distance_to_the_next_conduction_band_eV": 1.74, "hole_mass_mₑ": 1.2, "hole_masses_by_direction_mₑ": {"in the ab plane": 0.78, "along c": "over 50"}, "hole_density_of_states_mass_mₑ": 2.3, "effective_density_of_valence_states_at_300_K_per_cm3": 8.5e+19, "valence_top_at": "zone-boundary point k = (0.5, 0.5, 0.5)", "distance_to_the_next_valence_band_eV": 0.17}, "structure": {"cell": {"a": 3.766, "c": 18.958}, "sites": [["Ca", "2a", 0, 0, 0], ["Ca", "4e", 0, 0, 0.1821], ["Ga", "4e", 0, 0, 0.3977], ["O", "4e", 0, 0, 0.2999], ["O", "8g", 0, 0.5, 0.0818]], "relaxed_in": "r²SCAN", "starting_structure": "a calculated one from the Open Quantum Materials Database"}, "ground_state": {"method": "r²SCAN", "program": "dft", "energy_above_hull_meV_per_atom": 68, "magnetic_order": "none"}, "notes_on_the_results": {"notes": ["Holes, whose edge lies at the zone-boundary point k = (0.5, 0.5, 0.5): 0.78 mₑ in the ab plane and 28000 along c, with a harmonic mean of 1.18. Their density-of-states mass, with all bands and valleys, is 2.26 mₑ. At the edge's own wavevector, the next band lies 0.21 eV lower. Among the states within 0.1 eV of the edge, that vertical distance falls to about 0.17 eV.", "HSE06 puts the valence top at zone-boundary point k = (0.5, 0.5, 0), so the holes' masses may differ from these."]}, "run_times": {"this_property": ["r²SCAN single point with band energies, 4 runs (11 atoms, 72 k-points): from 6 s (bands at 1 k-point) to 13 s (bands at 135 k-points) on 4 vCPUs (AMD EPYC), summing to 36 s.", "r²SCAN single point with band energies, 3 runs (11 atoms, 72 k-points): from 6 s to 7 s (both of those: bands at 320 k-points) on 16 vCPUs (AMD EPYC), summing to 20 s.", "BoltzTraP2, band interpolation and Boltzmann transport (11 atoms, 5 bands, 392 irreducible k-points): 18 s on 4 vCPUs (Intel Xeon).", "Together these used 8.9 vCPU-minutes."]}}